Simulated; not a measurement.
{"material": "amorphous Hf₇₆Al₁₂Zr₁₂ oxide", "nominal_atomic_percent": {"Al": 4.08, "Hf": 25.85, "O": 65.99, "Zr": 4.08}, "how_its_cells_were_made": "The learned potential PET-MAD-S 1.6 cooled 6 melts of about 99 atoms (starting temperature 4000 to 4500 K) at 87 to 99 K/ps, with its pressure corrected to DFT's, to 45% of their starting temperature, and then to 300 K in a few ps. VASP, in r²SCAN+rVV10 without spin, then relaxed each glass's atoms and volume at 0 K. Springs kept the hot anions from pairing. So fast a quench leaves more disorder than a real glass has, and the composition may really crystallise or unmix.", "cell": "Number 1 of 6. One cell's values scatter about the glass's.", "atoms_in_the_cell": {"Al": 4, "Hf": 26, "O": 66, "Zr": 4}, "structure": {"method": "A learned potential's quench, last relaxed in r²SCAN+rVV10 by our DFT code.", "cubic_cell_side_angstrom": 10.601, "positions_angstrom": {"Al": [[10.37, 6.44, 10.59], [1.96, 0.15, 3.98], [4.54, 8.33, 9.26], [2.04, 2.75, 2.44]], "Hf": [[10.34, 0.11, 5.94], [9.45, 5.63, 8.01], [6.36, 5.36, 8.89], [2.76, 5.36, 10.41], [7.72, 0.65, 1.54], [7.43, 8.3, 10.02], [7.04, 8.57, 6.78], [0.77, 3.26, 5.5], [10.53, 3.18, 0.41], [6.77, 8.36, 3.32], [3.36, 7.71, 1.86], [4.12, 9.71, 6.2], [1.9, 10.4, 0.59], [4.12, 6.58, 4.93], [8.94, 3.38, 3.37], [5.22, 4.1, 2.0], [5.91, 3.73, 5.21], [4.49, 0.77, 2.41], [6.97, 0.75, 4.71], [0.92, 5.33, 2.78], [1.11, 7.57, 5.13], [9.71, 0.37, 9.65], [8.55, 2.47, 7.24], [10.2, 8.81, 2.3], [1.43, 8.19, 8.33], [8.72, 6.22, 5.04]], "O": [[4.39, 5.26, 9.09], [6.03, 9.65, 5.08], [10.23, 4.79, 9.84], [10.34, 7.23, 9.02], [4.72, 2.2, 8.46], [8.41, 9.52, 2.76], [0.08, 2.7, 2.47], [8.18, 10.04, 0.05], [3.69, 0.16, 4.27], [1.7, 4.0, 1.2], [6.8, 2.15, 6.2], [7.66, 6.46, 3.27], [5.67, 9.46, 10.03], [3.81, 2.7, 1.93], [10.42, 10.42, 1.09], [9.34, 7.49, 0.96], [0.58, 9.59, 4.16], [10.22, 1.07, 7.71], [3.95, 5.58, 1.45], [9.53, 2.24, 5.35], [5.7, 10.1, 7.52], [8.03, 6.25, 9.78], [6.0, 7.4, 8.71], [2.37, 6.03, 5.95], [10.16, 3.93, 7.13], [5.26, 7.6, 6.14], [8.29, 8.98, 8.32], [4.87, 4.89, 6.44], [0.87, 1.62, 10.11], [8.23, 1.52, 3.29], [7.26, 3.97, 2.38], [6.25, 4.82, 0.28], [2.91, 0.44, 7.03], [10.39, 7.08, 3.62], [5.99, 1.38, 0.77], [3.81, 9.72, 1.56], [1.27, 6.39, 0.92], [8.95, 1.95, 0.38], [3.37, 0.51, 9.99], [7.99, 8.09, 5.03], [5.57, 2.22, 3.89], [8.39, 10.51, 5.91], [2.11, 0.96, 2.38], [2.34, 6.64, 3.45], [2.44, 3.71, 9.26], [0.64, 8.98, 6.67], [2.29, 3.15, 6.77], [7.82, 6.4, 6.96], [5.04, 4.97, 3.83], [1.6, 8.76, 1.82], [3.39, 8.6, 7.96], [7.77, 4.09, 8.17], [9.64, 4.88, 1.75], [6.71, 7.63, 1.28], [7.78, 4.36, 4.99], [2.0, 6.21, 8.64], [3.45, 7.58, 10.43], [4.83, 7.69, 3.3], [2.93, 8.41, 5.19], [10.34, 6.54, 6.32], [0.88, 9.66, 9.51], [6.22, 10.44, 2.8], [7.83, 1.26, 8.72], [10.25, 4.69, 4.35], [1.18, 1.31, 5.04], [1.99, 3.83, 3.85]], "Zr": [[2.75, 1.75, 8.53], [3.07, 4.85, 7.52], [5.86, 0.78, 9.22], [7.77, 5.82, 1.35]]}}, "density": {"method": "The volume that VASP's r²SCAN+rVV10 gave after the learned potential's quench.", "known_error": "It was 4% from the measured density (root mean square) in 45 oxide glasses and dense films.", "g_per_cm3": 8.6}, "thermal_conductivity": {"method": "Calculated by the harmonic theory of Allen and Feldman, in r²SCAN+rVV10 without spin, by our plane-wave PAW DFT code. That relaxed the cell's atoms again at its volume, to 0.003 eV/Å, and found its force constants by perturbation theory, at 500 eV and Γ. They were interpolated to 4×4×4 wavevectors, with the long-ranged forces of the Born charges. A mode's diffusivity sums its couplings to the others by the heat flux, and we gave that sum's delta function a Gaussian's standard deviation of 1.2 meV, which is four spacings of the lower half of the modes. The modes have Bose–Einstein statistics, and the structure is frozen at every temperature. Anharmonicity, the long free paths of sound waves, any electrons' heat and a film's interfaces are left out.", "known_error": "It usually reads low, and it failed its check on films. For about 55 bulk oxide glasses at room temperature, it gave a median 0.8 of the measured value, and 0.65 to 1.1 for eight in ten. About a quarter of those were measured as diffusivities, which we multiplied by our own heat capacities. For 19 oxide and nitride films the median was 0.8 too, but that range was 0.5 to 1.6, and it predicted the changes between one laboratory's films no better than assuming none. In–Zn and In–Ga–Zn oxides read 0.45 to 0.75, and no oxide of Hf or Zr could be checked. Other temperatures are nearly unchecked, and the cold values can be much lower still, as Si₃N₄'s was at 100 K.", "at_300_k_w_per_m_k": 0.88, "along_x_y_and_z_at_300_k_w_per_m_k": [0.859, 0.89, 0.891], "by_temperature_w_per_m_k": {"100 K": 0.419, "150 K": 0.586, "200 K": 0.715, "250 K": 0.81, "300 K": 0.88, "400 K": 0.968, "500 K": 1.02, "600 K": 1.05}}, "dielectric_response": {"method": "Perturbation theory in r²SCAN+rVV10 by our DFT code, on a shifted 2×2×2 mesh, with the ions' part from the harmonic modes at Γ. One soft mode can dominate that part in a cell.", "known_error": "These weren't themselves checked against measurements. In 356 oxide cells both constants were a median 2% above those of a method in VASP, whose static constant erred by about 25% against measured oxides. That one was 1.6 to 1.8 times too high for five of nine films with much La or Zr, and only 0.4 to 0.6 of the four highest measured constants, those of Nb₂O₅, SrTa₂O₆, LaLuO₃ and a bismuth borate.", "electronic_dielectric_constant": 4.37, "static_dielectric_constant": 18.9, "mean_born_charges_e": {"Al": 2.98, "Hf": 4.99, "O": -2.46, "Zr": 5.07}}, "run_times": ["r²SCAN+rVV10 relaxation, perturbation theory with a field and Allen–Feldman sums in our DFT code (100 atoms): 779 s on 16 vCPUs (AMD EPYC)."]}